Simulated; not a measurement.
{"formula": "Y2CuGa12", "space_group": "P4/nbm", "property": "orbital make-up of the electronic states", "method": {"name": "r²SCAN, with Löwdin's projections of the states", "program": "our DFT code", "known_error": "In our tests on 61 crystals, our DFT code and VASP agreed within 0.05 eV on a centre and 1 point on a share nine times in ten, but another choice of orbitals often changes a share by 10 to 60% of itself, and typically moves a centre by 0.1 eV, or by 0.3 for an early metal's d and 0.7 for a metal's p."}, "notes": ["Our DFT code projects the states on free atoms' orbitals, made orthogonal by Löwdin's method, and our own script averages over energy, so counts and shares are approximate.", "A shell's centre is the mean energy of the middle 80% of its filled states, over all its element's atoms, and its marks are the means around their 10% and 90% points. Its count includes its share of the bonds, so a formally empty shell has one too.", "Energies are from the Fermi level, and states are counted down to −12 eV, or −17 for Y 4d, Ga 4s and Ga 4p. A shell may have gaps between its marks, so its centre is a mean and needn't be a level. Weight in a distant band can pull a mark far out, and the centre too.", "Densities of states are of both spins, and are converged to about 5%, except beside narrow peaks and in dips. Those at the Fermi level are averaged over about 0.1 eV, so beside a steep edge they take in its tail.", "The rest of the states lies in shells that aren't named, such as most elements' outer s, or in no orbital, as between the atoms. Most metals' empty p shells aren't projected on, so their neighbours' counts and shares take in part of that weight.", "The d shell of Y is wide enough to take in part of the neighbours' states, so its weight in the filled states and at the Fermi level can be too high."], "structure": {"origin_choice": 2, "cell": {"a": 6.055, "c": 14.968}, "sites": [["Y", "4h", 0.75, 0.25, 0.2447], ["Cu", "2c", 0.75, 0.25, 0], ["Ga", "4g", 0.25, 0.25, 0.182], ["Ga", "4g", 0.25, 0.25, 0.343], ["Ga", "8m", 0.0004, 0.9996, 0.0865], ["Ga", "8m", 0.082, 0.918, 0.571]], "relaxed_in": "r²SCAN", "starting_structure": "a calculated one from the Alexandria database"}, "values": {"filled_shells": {"Y 4d": {"electrons_per_atom": 2.1, "centre_eV": -2.79, "lower_mark_eV": -7.6, "upper_mark_eV": -0.6}, "Cu 3d": {"electrons_per_atom": 9.7, "centre_eV": -4.23, "lower_mark_eV": -5.1, "upper_mark_eV": -3.2}, "Ga 4s": {"electrons_per_atom": 1.0, "centre_eV": -6.82, "lower_mark_eV": -10.5, "upper_mark_eV": -2.1}, "Ga 4p": {"electrons_per_atom": 2.1, "centre_eV": -4.02, "lower_mark_eV": -9.0, "upper_mark_eV": -1.1}}, "states_at_the_fermi_level_per_eV_per_atom": 0.19, "mean_states_per_eV_per_atom_in_ranges_from_the_fermi_level": {"−1.5 to 0 eV": 0.3, "−0.3 to 0 eV": 0.21, "0 to 0.3 eV": 0.2, "0 to 1.5 eV": 0.37}, "shares_at_the_fermi_level_percent": {"Ga 4p": 53, "Y 4d": 21, "Ga 4s": 20, "Cu 3d": 2, "the rest": 4}, "states_at_the_fermi_level_per_eV_per_atom_of_its_element": {"Y 4d": 0.3, "Cu 3d": 0.047, "Ga 4s": 0.047, "Ga 4p": 0.12}}, "ground_state": {"method": "r²SCAN", "program": "our DFT code", "energy_above_hull_meV_per_atom": 2, "magnetic_order": "none"}, "notes_on_the_results": {"notes": ["Within 1.5 eV of the Fermi level the density of states, per eV and atom and averaged over about 0.1 eV, is highest (0.60) at +1.15 eV. Within 1.5 eV of the Fermi level it is lowest (0.17) at +0.40 eV."]}, "run_times": {"this_property": ["Our DFT code, r²SCAN single point with density of states (30 atoms, 108 k-points, 605-point k-mesh for the density of states): 2.4 min on 16 vCPUs (Intel Xeon)."]}}